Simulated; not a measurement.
{"subject": "A step of wet etching: the Si–N bond of Si(NH₂)₂(OH)–NHSiH₃, attacked in water by HF, with 1 further water molecule", "context": "The cluster is a free molecule that stands for one site of silicon nitride, with no lattice to hold it. The etchant is met in dilute HF. Clusters and etchants are crossed systematically, so this needn't be a workable etch, and one step's rate isn't a film's etch rate.", "cluster_smiles": "N[Si:1](N)(O)[NH:2][SiH3]", "etchant_smiles": "[FH:3]", "numbered_atoms": "1 is the centre, 2 leaves it, and 3 or an atom like it attacks. Protons on N, O, S and halogens are free to move, so the names are of the starting forms.", "total_charge": 0, "method": {"search": "A learned potential (OrbMol-v2), with a correction for the solvent that we fitted to DFT, searched at random for the complexes, intermediates and saddles, with protons passing directly or by way of the other molecules. It kept only paths on which the named etchant breaks the named bond, though a water may bind the centre too, and which leave the cluster's other bonds whole. So an attack by another of the molecules, on another bond or on a capping group may be faster. Most of that search ran on a quicker network that we taught to copy the potential, which then refined the lowest. All structures are closed shells, so no path by way of radicals, or of the solid's own electrons and holes, was searched.", "structures_and_vibrations": "B3LYP-D4 in PySCF, in a C-PCM continuum of water with SMD's radii (but at least 2 Å for metals), then converged the lowest candidates, followed each saddle downhill to both its ends by relaxations in short steps, and gave the vibrations, by differences of its forces. Its basis is def2-SVP on H to F, and def2-TZVP on heavier atoms without the main groups' f functions, with diffuse functions on N, chalcogens and halogens. Every structure, vibration and energy here is from DFT or beyond. ", "energies": "Final energies are single points by PySCF, in the def2-TZVPD basis with density fitting, in SMD's continuum of water at 25 °C, with SMD18's radii for Br and I and at least 2 Å for each metal. Elements past Kr have def2's scalar-relativistic core potentials, and there is no other relativity, no spin–orbit coupling and no counterpoise correction. The second continuum is C-PCM, with 1.2 times the van der Waals radii (1.32 Å for H, and at least 2.4 Å for metals) and no surface tensions. The values in a vacuum are on the same structures. There most ions with two or more negative charges don't bind their last electrons, which only the basis holds in. CCSD(T) is a composite estimate of its basis limit in a vacuum, with ωB97M-V's solvation energy added: Hartree–Fock in quadruple zeta, MP2's correlation extrapolated from triple and quadruple zeta (both by PySCF), and Psi4's DLPNO-CCSD(T) less its local MP2 in triple zeta, with its normal cut-offs, but for a tight one on pairs and looser ones on triples. The bases are jun-cc-pV(n+d)Z for H, B to F and Al to Cl, cc-pwCVnZ for the d block, and aug-cc-pwCVnZ less its highest diffuse shell for the heavier p block, with core potentials from Cu on. The d block's outer cores and the heavier p block's d shells are correlated, and other cores are frozen. On 14 small reactions of ours, the local approximation was 0.014 eV (0.6% of their mean size) from canonical CCSD(T) on average, and at most 0.04 eV (3%), and bound every complex a little too weakly.", "charges_and_bond_orders": "Charges, Wiberg's bond orders (both in intrinsic atomic orbitals) and frontier levels are ωB97M-V's in SMD. Atoms are numbered by their lines in that point's own structure, and angles are in degrees.", "free_energies": "A free energy adds to each method's energy the zero-point and thermal terms of a rigid rotor and harmonic oscillator, with Grimme's free-rotor entropy for soft modes, at 1 mol/L. Each state is the lowest arrangement that was found for it, with no symmetry number or entropy of conformers, so values are for one bond. Changes of conformer and of hydrogen bonds, the moves of protons away from an intermediate's centre or within the reactants' and products' complexes, and a metal's uptake of water are all taken to be fast.", "barriers_and_rates": "The barrier is the largest rise in free energy along the path, from the separate reactants, their complex, or any intermediate that is reached before that rise's top. B3LYP-D4, with estimated thermal terms, judges which minima off the path are so reached. But where such a minimum seemed deep enough to raise the barrier, and its way in lay within about 30 kJ/mol of that top, ωB97M-V at 25 °C settles it for all methods. Every method's barrier is along the path that is lowest by ωB97M-V, which needn't be its own lowest. Rates are Eyring's, with no tunnelling or recrossing. The continuum is that of pure water at 25 °C at every temperature, which is a rough stand-in for a hot or concentrated bath, and its own entropy is counted in the energy. Bringing molecules together costs a gas's entropy here, so a barrier from the separate reactants probably grows too fast with temperature, by roughly 15 kJ/mol in 100 K, and these rates give no reliable activation energy."}, "known_errors": "These calculations missed their check against measurements, in every method. On 31 measured rates of molecules in water, ωB97M-V's barriers are 13 kJ/mol (17%) off on average, which is over a hundredfold in rate. It orders 49 of 53 clearly different pairs of molecules' rates rightly, but its differences are about as far off as the measured ones are large. Against 19 etch rates of Si, Ge and their compounds, each taken as one site's barrier, it's 27 kJ/mol (30%) off, and orders only 16 of 21 clear pairs rightly, so it doesn't predict selectivities. Its 22 activation energies are 30 kJ/mol (51%) too low on average. No molecule tested an oxidation, fluoride's attack on Si, or any bond of Si or Ge but Si–O, and nothing tested HfO₂, ZrO₂, a low-k film or any III–V compound but AlN. For Si–N bonds, ωB97M-V's barriers are 38 kJ/mol (40%) too low on average against six etch rates of silicon nitride, and they wrongly make it faster than silica in dilute HF. In our own tests, three new searches in place of the one, with an earlier and less thorough way of following them up, moved 102 barriers by 4 kJ/mol (6%) on average, 13 of them by over 10, and by at most 26. Converging and vibrating the structures again in a triple-zeta basis on every atom moved 21 smaller cases' barriers by 1.2 kJ/mol (1.4%) on average, and by at most 4. The forces leave out the grid's response. Adding it, on a finer grid, moved 34 structures' free energies by 0.3 kJ/mol on average (0.4% of a typical barrier), and by at most 3.", "separate_reactants": {"about": "The zero of every level is the cluster alone at 1 mol/L, and the etchant together with its waters at 1 mol/L, each in the continuum.", "cluster": {"centre": "Si2", "centre's_charge": 1.8, "centre's_neighbours": [{"atoms": "Si2–N5", "group": "NH(Si), which leaves", "length_ang": 1.723, "bond_order": 0.75, "charge": -1.21, "hydrogen_bonds_accepted": 0}, {"atoms": "Si2–N1", "group": "NH₂", "length_ang": 1.705, "bond_order": 0.84, "charge": -1.05, "hydrogen_bonds_accepted": 0, "angle_from_the_leaving_atom": 107}, {"atoms": "Si2–N3", "group": "NH₂", "length_ang": 1.713, "bond_order": 0.81, "charge": -1.06, "hydrogen_bonds_accepted": 0, "angle_from_the_leaving_atom": 121}, {"atoms": "Si2–O4", "group": "OH", "length_ang": 1.667, "bond_order": 0.7, "charge": -0.92, "hydrogen_bonds_accepted": 0, "angle_from_the_leaving_atom": 100}], "highest_filled_eV": -9.376, "lowest_empty_eV": 0.776}, "etchant_with_its_waters": {"molecules": "HF + H₂O", "highest_filled_eV": -12.33}}, "mechanism": "associative: the centre takes a new group, and the bond breaks afterwards", "lowest_path_found": [{"point": "the reactants' complex", "molecules": "Si₂H₁₀N₃O⁺ + F⁻ + H₂O", "free_energy_at_25_C_kJ_per_mol": {"ωB97M-V": 5.2, "PBE0-D3(BJ)": -3.2, "r²SCAN-D4": -6.4, "LC-ωPBE-D3(BJ)": 0.1, "CCSD(T)": 11.7, "ωB97M-V in C-PCM": 8.8}, "energy_without_thermal_terms_by_ωB97M-V_kJ_per_mol": -48.7, "centre": "Si2", "centre's_charge": 1.82, "centre's_neighbours": [{"atoms": "Si2–N5", "group": "NH(Si), which leaves", "length_ang": 1.696, "bond_order": 0.83, "charge": -1.2, "hydrogen_bonds_accepted": 0}, {"atoms": "Si2–N1", "group": "NH₃", "length_ang": 1.848, "bond_order": 0.53, "charge": -0.8, "hydrogen_bonds_accepted": 0, "angle_from_the_leaving_atom": 111}, {"atoms": "Si2–N3", "group": "NH₂", "length_ang": 1.692, "bond_order": 0.87, "charge": -1.05, "hydrogen_bonds_accepted": 0, "angle_from_the_leaving_atom": 112}, {"atoms": "Si2–O4", "group": "OH", "length_ang": 1.614, "bond_order": 0.83, "charge": -0.96, "hydrogen_bonds_accepted": 0, "angle_from_the_leaving_atom": 107}]}, {"point": "saddle 1", "what": "Between the two ends of its descents, Si2–F7 forms.", "unstable_mode_per_cm": "145i", "that_mode_mostly_changes": ["Si2–F7"], "free_energy_at_25_C_kJ_per_mol": {"ωB97M-V": 13.1, "PBE0-D3(BJ)": 17.9, "r²SCAN-D4": 9.3, "LC-ωPBE-D3(BJ)": 15.2, "CCSD(T)": 21.1, "ωB97M-V in C-PCM": 22.2}, "energy_without_thermal_terms_by_ωB97M-V_kJ_per_mol": -44.3, "centre": "Si2", "centre's_charge": 1.82, "centre's_neighbours": [{"atoms": "Si2–N5", "group": "NH(Si), which leaves", "length_ang": 1.699, "bond_order": 0.83, "charge": -1.18, "hydrogen_bonds_accepted": 0}, {"atoms": "Si2–N1", "group": "NH₃", "length_ang": 1.87, "bond_order": 0.5, "charge": -0.78, "hydrogen_bonds_accepted": 0, "angle_from_the_leaving_atom": 110}, {"atoms": "Si2–N3", "group": "NH₂", "length_ang": 1.715, "bond_order": 0.81, "charge": -1.06, "hydrogen_bonds_accepted": 0, "angle_from_the_leaving_atom": 104}, {"atoms": "Si2–O4", "group": "OH", "length_ang": 1.646, "bond_order": 0.77, "charge": -0.91, "hydrogen_bonds_accepted": 0, "angle_from_the_leaving_atom": 128}, {"atoms": "Si2–F7", "group": "F", "length_ang": 2.282, "bond_order": 0.17, "charge": -0.69, "hydrogen_bonds_accepted": 1, "angle_from_the_leaving_atom": 77}]}, {"point": "intermediate 1", "what": "an adduct", "molecules": "Si₂H₁₀N₃OF + H₂O", "free_energy_at_25_C_kJ_per_mol": {"ωB97M-V": -55.4, "PBE0-D3(BJ)": -53.6, "r²SCAN-D4": -61.3, "LC-ωPBE-D3(BJ)": -55.5, "CCSD(T)": -53.7, "ωB97M-V in C-PCM": -47.8}, "energy_without_thermal_terms_by_ωB97M-V_kJ_per_mol": -116.3, "centre": "Si2", "centre's_charge": 1.82, "centre's_neighbours": [{"atoms": "Si2–N5", "group": "NH(Si), which leaves", "length_ang": 1.735, "bond_order": 0.75, "charge": -1.19, "hydrogen_bonds_accepted": 0}, {"atoms": "Si2–N1", "group": "NH₂", "length_ang": 1.746, "bond_order": 0.74, "charge": -1.02, "hydrogen_bonds_accepted": 1, "angle_from_the_leaving_atom": 120}, {"atoms": "Si2–N3", "group": "NH₃", "length_ang": 1.997, "bond_order": 0.41, "charge": -0.77, "hydrogen_bonds_accepted": 0, "angle_from_the_leaving_atom": 90}, {"atoms": "Si2–O4", "group": "OH", "length_ang": 1.682, "bond_order": 0.7, "charge": -0.92, "hydrogen_bonds_accepted": 0, "angle_from_the_leaving_atom": 119}, {"atoms": "Si2–F7", "group": "F", "length_ang": 1.721, "bond_order": 0.48, "charge": -0.64, "hydrogen_bonds_accepted": 0, "angle_from_the_leaving_atom": 91}]}, {"point": "saddle 2", "what": "Between the two ends of its descents, H13 moves from O4 to O8 and H20 moves from O8 to N5.", "unstable_mode_per_cm": "531i", "that_mode_mostly_changes": ["O8–H20", "N5–H20"], "free_energy_at_25_C_kJ_per_mol": {"ωB97M-V": 21.4, "PBE0-D3(BJ)": 15.0, "r²SCAN-D4": 2.9, "LC-ωPBE-D3(BJ)": 18.3, "CCSD(T)": 24.4, "ωB97M-V in C-PCM": 30.6}, "energy_without_thermal_terms_by_ωB97M-V_kJ_per_mol": -38.2, "centre": "Si2", "centre's_charge": 1.82, "centre's_neighbours": [{"atoms": "Si2–N5", "group": "NH₂(Si), which leaves", "length_ang": 1.921, "bond_order": 0.5, "charge": -1.01, "hydrogen_bonds_accepted": 0}, {"atoms": "Si2–N1", "group": "NH₃", "length_ang": 1.982, "bond_order": 0.43, "charge": -0.76, "hydrogen_bonds_accepted": 0, "angle_from_the_leaving_atom": 176}, {"atoms": "Si2–N3", "group": "NH₂", "length_ang": 1.706, "bond_order": 0.84, "charge": -1.04, "hydrogen_bonds_accepted": 0, "angle_from_the_leaving_atom": 94}, {"atoms": "Si2–O4", "group": "OH", "length_ang": 1.654, "bond_order": 0.75, "charge": -0.97, "hydrogen_bonds_accepted": 0, "angle_from_the_leaving_atom": 93}, {"atoms": "Si2–F7", "group": "F", "length_ang": 1.652, "bond_order": 0.56, "charge": -0.61, "hydrogen_bonds_accepted": 0, "angle_from_the_leaving_atom": 89}], "other_changing_bonds": [{"atoms": "N5–H20", "length_ang": 1.177, "bond_order": 0.56}, {"atoms": "O8–H13", "length_ang": 1.637, "bond_order": 0.16}, {"atoms": "O8–H20", "length_ang": 1.377, "bond_order": 0.3}]}, {"point": "intermediate 2", "what": "an adduct", "molecules": "Si₂H₁₀N₃OF + H₂O", "free_energy_at_25_C_kJ_per_mol": {"ωB97M-V": -3.8, "PBE0-D3(BJ)": -1.6, "r²SCAN-D4": -12.3, "LC-ωPBE-D3(BJ)": -2.3, "CCSD(T)": -1.3, "ωB97M-V in C-PCM": 11.5}, "energy_without_thermal_terms_by_ωB97M-V_kJ_per_mol": -66.1, "centre": "Si2", "centre's_charge": 1.79, "centre's_neighbours": [{"atoms": "Si2–N5", "group": "NH₂(Si), which leaves", "length_ang": 2.03, "bond_order": 0.38, "charge": -0.94, "hydrogen_bonds_accepted": 0}, {"atoms": "Si2–N1", "group": "NH₃", "length_ang": 1.986, "bond_order": 0.42, "charge": -0.76, "hydrogen_bonds_accepted": 0, "angle_from_the_leaving_atom": 171}, {"atoms": "Si2–N3", "group": "NH₂", "length_ang": 1.716, "bond_order": 0.82, "charge": -1.05, "hydrogen_bonds_accepted": 0, "angle_from_the_leaving_atom": 90}, {"atoms": "Si2–O4", "group": "O", "length_ang": 1.589, "bond_order": 0.96, "charge": -1.15, "hydrogen_bonds_accepted": 1, "angle_from_the_leaving_atom": 92}, {"atoms": "Si2–F7", "group": "F", "length_ang": 1.663, "bond_order": 0.54, "charge": -0.62, "hydrogen_bonds_accepted": 0, "angle_from_the_leaving_atom": 86}]}, {"point": "saddle 3", "what": "Between the two ends of its descents, Si2–N5 breaks.", "unstable_mode_per_cm": "118i", "that_mode_mostly_changes": ["Si2–N5"], "free_energy_at_25_C_kJ_per_mol": {"ωB97M-V": 4.1, "PBE0-D3(BJ)": 7.8, "r²SCAN-D4": -4.2, "LC-ωPBE-D3(BJ)": 9.8, "CCSD(T)": 8.5, "ωB97M-V in C-PCM": 16.5}, "energy_without_thermal_terms_by_ωB97M-V_kJ_per_mol": -49.2, "centre": "Si2", "centre's_charge": 1.83, "centre's_neighbours": [{"atoms": "Si2–N5", "group": "NH₂(Si), which leaves", "length_ang": 2.628, "bond_order": 0.14, "charge": -0.99, "hydrogen_bonds_accepted": 0}, {"atoms": "Si2–N1", "group": "NH₃", "length_ang": 1.901, "bond_order": 0.48, "charge": -0.78, "hydrogen_bonds_accepted": 0, "angle_from_the_leaving_atom": 171}, {"atoms": "Si2–N3", "group": "NH₂", "length_ang": 1.697, "bond_order": 0.83, "charge": -1.06, "hydrogen_bonds_accepted": 0, "angle_from_the_leaving_atom": 82}, {"atoms": "Si2–O4", "group": "O", "length_ang": 1.566, "bond_order": 1.07, "charge": -1.13, "hydrogen_bonds_accepted": 1, "angle_from_the_leaving_atom": 86}, {"atoms": "Si2–F7", "group": "F", "length_ang": 1.638, "bond_order": 0.57, "charge": -0.6, "hydrogen_bonds_accepted": 0, "angle_from_the_leaving_atom": 80}]}, {"point": "the products' complex", "molecules": "SiH₇N₂O₂F + SiH₅N", "free_energy_at_25_C_kJ_per_mol": {"ωB97M-V": -78.2, "PBE0-D3(BJ)": -72.1, "r²SCAN-D4": -85.3, "LC-ωPBE-D3(BJ)": -73.9, "CCSD(T)": -76.2, "ωB97M-V in C-PCM": -74.1}, "energy_without_thermal_terms_by_ωB97M-V_kJ_per_mol": -141.1, "centre": "Si2", "centre's_charge": 1.85, "centre's_neighbours": [{"atoms": "Si2–N5", "group": "NH₂(Si), which leaves", "length_ang": 3.944, "bond_order": 0, "charge": -1.01, "hydrogen_bonds_accepted": 1}, {"atoms": "Si2–N1", "group": "NH₂", "length_ang": 1.717, "bond_order": 0.8, "charge": -1.06, "hydrogen_bonds_accepted": 0}, {"atoms": "Si2–N3", "group": "NH₃", "length_ang": 1.992, "bond_order": 0.4, "charge": -0.77, "hydrogen_bonds_accepted": 0}, {"atoms": "Si2–O4", "group": "OH", "length_ang": 1.687, "bond_order": 0.67, "charge": -0.94, "hydrogen_bonds_accepted": 0}, {"atoms": "Si2–F7", "group": "F", "length_ang": 1.713, "bond_order": 0.5, "charge": -0.64, "hydrogen_bonds_accepted": 0}, {"atoms": "Si2–O8", "group": "OH", "length_ang": 1.667, "bond_order": 0.71, "charge": -0.96, "hydrogen_bonds_accepted": 0}]}], "net_reaction": {"about": "That bond's reaction with the neutral reagent, between separate molecules in the continuum with no explicit water, each at 1 mol/L but for water, which is pure. Against eight measured equilibria, ωB97M-V's net reactions are 28 kJ/mol (109%) too favourable for the four in which HF replaces a borate's OH, and 6 (47%) off on average for the rest. Against the NBS tables (Wagman et al., J. Phys. Chem. Ref. Data 11, Suppl. 2, 1982), ωB97M-V in SMD hydrates a lone HF 14 kJ/mol (43%) too weakly, and a water 4 kJ/mol (16%) too strongly, which by itself makes the side with HF too high.", "smiles": "F + N[Si](N)(O)N[SiH3] >> N[SiH3] + N[Si](N)(O)F", "free_energy_at_25_C_kJ_per_mol": {"ωB97M-V": -82.7, "PBE0-D3(BJ)": -78.6, "r²SCAN-D4": -87.0, "LC-ωPBE-D3(BJ)": -78.6, "CCSD(T)": -80.7, "ωB97M-V in C-PCM": -83.0}, "energy_without_thermal_terms_by_ωB97M-V_kJ_per_mol": -74.8}, "other_saddles_or_held_points": {"about": "These are the structures' own B3LYP-D4 energies, with no thermal terms, above the reactants' complex. None is on the paths above.", "list": [{"between": ["the products' complex", "an adduct"], "is_a_saddle": true, "energy_kJ_per_mol": 13.9, "changing_bonds_ang": ["Si–N 2.70"]}, {"between": ["the products' complex", "an adduct"], "is_a_saddle": true, "energy_kJ_per_mol": 14.8, "changing_bonds_ang": ["Si–N 2.45"]}, {"between": ["an adduct", "an adduct"], "is_a_saddle": true, "energy_kJ_per_mol": 21.0, "changing_bonds_ang": ["N–H 1.28", "F–H 1.16"]}, {"between": ["the reactants' complex", "an adduct"], "is_a_saddle": true, "energy_kJ_per_mol": 30.7, "changing_bonds_ang": ["Si–O 2.41"]}, {"between": ["intermediate 1", "an adduct"], "is_a_saddle": true, "energy_kJ_per_mol": 44.8, "changing_bonds_ang": ["N–H 1.17", "O–H 1.40"]}, {"between": ["an adduct", "an adduct"], "is_a_saddle": true, "energy_kJ_per_mol": 55.8, "changing_bonds_ang": ["Si–F 2.41"]}]}, "starts_in_the_search": 11115, "series": ["Si–NHSiH₃, with NH₂ or OH on the centre, in which what changes is the number of OH groups on the centre", "Si(NH₂)₂(OH)–NHSiH₃ with each etchant"], "structures_ang": {"the separate cluster": ["N -0.468 0.579 2.081", "Si -0.015 0.574 0.437", "N 1.290 1.677 0.331", "O -1.118 1.071 -0.710", "N 0.180 -1.072 -0.034", "Si -0.251 -1.839 -1.521", "H -0.494 1.441 2.620", "H -1.112 -0.114 2.453", "H 1.650 1.953 -0.581", "H 2.042 1.643 1.017", "H -1.260 2.024 -0.802", "H 0.674 -1.667 0.631", "H -1.722 -1.955 -1.709", "H 0.326 -3.207 -1.509", "H 0.279 -1.109 -2.703"], "the reactants' complex": ["N 1.166 -0.831 0.536", "Si 0.043 0.271 -0.433", "N 0.232 -0.372 -1.987", "O -1.356 0.185 0.368", "N 0.570 1.881 -0.350", "Si -0.027 3.171 0.653", "F -2.397 -2.000 0.694", "O -0.186 -3.288 0.556", "H 1.247 -0.536 1.517", "H 2.119 -0.871 0.157", "H -0.121 0.131 -2.799", "H 0.226 -1.378 -2.147", "H -1.830 -0.734 0.510", "H 1.345 2.132 -0.965", "H -0.103 2.747 2.073", "H -1.382 3.623 0.243", "H 0.917 4.306 0.522", "H 0.787 -1.816 0.550", "H -1.098 -2.866 0.593", "H -0.152 -3.757 -0.291"], "saddle 1": ["N 1.117 1.192 0.491", "Si 1.080 -0.487 -0.330", "N 2.442 -0.433 -1.371", "O 1.591 -1.594 0.777", "N -0.251 -0.601 -1.379", "Si -1.950 -0.611 -1.017", "F -0.689 -0.573 1.109", "O -1.915 1.092 2.703", "H 0.350 1.307 1.164", "H 1.999 1.353 0.995", "H 3.382 -0.496 -0.987", "H 2.433 0.144 -2.209", "H 0.926 -1.716 1.475", "H -0.011 -0.699 -2.366", "H -2.473 0.621 -0.380", "H -2.470 -1.818 -0.332", "H -2.576 -0.642 -2.377", "H 1.039 1.949 -0.200", "H -1.481 0.442 2.090", "H -2.543 1.571 2.142"], "intermediate 1": ["N 1.240 -1.352 -0.041", "Si 0.794 0.303 0.292", "N 0.138 -0.283 2.084", "O 1.838 1.303 1.151", "N -0.800 0.867 -0.099", "Si -1.291 1.581 -1.592", "F 1.384 0.831 -1.236", "O -1.099 -2.595 -1.051", "H -0.283 -2.142 -0.705", "H 1.473 -1.976 0.730", "H 0.892 -0.670 2.661", "H -0.256 0.498 2.618", "H 2.415 1.836 0.585", "H 1.910 -1.491 -0.795", "H -1.097 0.691 -2.767", "H -0.607 2.866 -1.893", "H -2.748 1.864 -1.478", "H -1.545 0.761 0.586", "H -0.591 -1.002 2.030", "H -1.766 -1.893 -1.083"], "saddle 2": ["N -1.208 -2.107 -1.244", "Si -0.505 -0.584 -0.188", "N 0.508 -1.670 0.652", "O -0.167 0.155 -1.629", "N 0.039 0.950 0.834", "Si 1.734 1.223 1.292", "F -2.058 -0.359 0.330", "O -0.281 2.688 -0.980", "H -0.487 -2.550 -1.822", "H -1.626 -2.846 -0.670", "H 1.005 -1.440 1.507", "H 0.545 -2.668 0.463", "H -0.174 1.164 -1.565", "H -0.574 1.061 1.649", "H 2.150 0.259 2.337", "H 2.559 1.054 0.077", "H 1.866 2.602 1.818", "H -1.936 -1.787 -1.889", "H -1.188 3.014 -1.073", "H -0.202 1.840 0.102"], "intermediate 2": ["N 1.211 -1.422 -1.566", "Si 0.488 0.092 -0.503", "N 1.672 1.133 -1.181", "O 0.518 -0.693 0.878", "N -0.427 1.696 0.341", "Si -1.570 1.182 1.631", "F -0.897 -0.073 -1.407", "O -0.872 -2.871 1.176", "H 1.245 -1.259 -2.577", "H 0.630 -2.252 -1.419", "H 2.468 0.795 -1.714", "H 1.791 2.104 -0.910", "H -0.893 2.270 -0.371", "H 0.287 2.307 0.754", "H -2.514 2.312 1.834", "H -0.820 0.958 2.879", "H -2.333 0.002 1.188", "H 2.157 -1.679 -1.269", "H -1.797 -2.588 1.184", "H -0.343 -2.013 1.052"], "saddle 3": ["N 1.096 2.632 0.483", "Si 0.208 1.022 -0.004", "N 0.929 0.877 -1.533", "O -1.294 1.356 0.288", "N -0.643 -1.395 -0.586", "Si 0.474 -2.678 -0.208", "F 0.957 0.157 1.168", "O -2.965 -0.384 1.299", "H 2.121 2.579 0.439", "H 0.813 3.420 -0.111", "H 0.770 0.105 -2.171", "H -1.482 -1.366 0.000", "H -2.691 -0.543 2.214", "H -0.945 -1.338 -1.561", "H 0.071 -4.001 -0.759", "H 0.554 -2.791 1.266", "H 1.805 -2.347 -0.773", "H 0.857 2.898 1.445", "H -2.315 0.304 0.947", "H 1.679 1.490 -1.844"], "the products' complex": ["N 1.069 -2.390 -0.015", "Si -0.142 -1.195 -0.248", "N -1.476 -2.450 0.533", "O -1.135 -1.209 -1.612", "N 0.456 2.489 1.028", "Si 0.711 3.129 -0.574", "F 0.976 -0.114 -0.968", "O -0.595 -0.131 0.953", "H 1.287 2.462 1.624", "H 2.041 -2.214 -0.247", "H -0.299 2.920 1.565", "H -1.558 -3.325 0.007", "H -0.799 -0.652 -2.328", "H -0.160 0.760 0.931", "H 2.016 2.635 -1.066", "H -0.391 2.676 -1.457", "H 0.730 4.619 -0.615", "H 0.935 -3.285 0.445", "H -2.408 -2.026 0.544", "H -1.258 -2.700 1.502"]}, "run_times": ["search by a learned potential (OrbMol-v2) plus a model of solvation, 2 runs (15 to 20 atoms): 139 to 1,513 s each on 16 vCPUs (AMD EPYC).", "convergence of saddles, with the descents to their ends, by B3LYP-D4 in C-PCM water, in PySCF, 9 runs (20 atoms): 189 to 443 s each on 8 vCPUs (AMD EPYC, Intel Xeon).", "relaxation of the lowest candidates by B3LYP-D4 in C-PCM water, in PySCF, 4 runs (20 atoms): 196 to 250 s each on 8 vCPUs (AMD EPYC, Intel Xeon).", "vibrations by B3LYP-D4 in C-PCM water, in PySCF, 8 runs (15 to 20 atoms): 123 to 412 s each on 16 vCPUs (AMD EPYC, Intel Xeon).", "def2-TZVPD single points in PySCF, in four functionals in SMD water, and in ωB97M-V also in C-PCM and a vacuum, 14 runs (2 to 20 atoms): 11 to 406 s each on 4 vCPUs (AMD EPYC, Intel Xeon).", "relaxation of the lowest candidates by B3LYP-D4 in C-PCM water, in PySCF, 5 runs (2 to 15 atoms): 12 to 186 s each on 4 vCPUs (AMD EPYC).", "search by a learned potential (OrbMol-v2) plus a model of solvation, 4 runs (2 to 10 atoms): 11 to 243 s each on 4 vCPUs (AMD EPYC).", "vibrations by B3LYP-D4 in C-PCM water, in PySCF, 4 runs (2 to 10 atoms): 7 to 106 s each on 4 vCPUs (AMD EPYC)."]}